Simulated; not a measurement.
{"material": "amorphous SiO₂/largely crystalline HfO₂ with an oxide layer of V, at 10.9×10¹⁴ cations/cm²", "family": "thinner and thicker dipole layers between amorphous silica and largely crystalline hafnia", "design": {"dopant": "V", "codopant": null, "share": 50, "cations": 12}, "added_cations_1e14_per_cm2": {"V": 10.88}, "method": "Learned potentials made this structure. NEP89 quenched the two films, and PET-MAD relaxed them, and then, with every mass set to 25 u, melted the middle of the stack at 5000 K, held it at 3200 K for 4.5 ps, cooled it to 1400 K in 9 ps and then to 100 K, and relaxed it. r²SCAN at 500 eV (PAW, Γ point, dipole correction) then relaxed it for up to 12 steps, towards 0.12 eV/Å. Atoms tagged 0 stayed where the potentials put them, and those tagged 2 moved as one body. The undoped stacks' and crystalline oxides' values were calculated beforehand in the DFT code, with the same PAW files. A threshold shift is the vacuum step of a blank, which is the same stack with a layer of HfO₂, less this stack's. Each film's order is measured by the strongest Bragg peak of its outermost 12 cations, which is 1 in a perfect crystal. With only that many atoms, even a glass has a sizeable peak by chance. They are mostly atoms that are held during the melt, so either film can be less ordered nearer the layer. A cell counts only if a chain of bonds to oxygen joins the silica to the hafnia. By our own rule, a bond is within 1.25 times the sum of two covalent radii, or 3.1 Å for Ag, Cd, Hg, Tl, Pb, Bi and Po. This test wasn't applied to the blank's cells, or to those of the check against measurements. The blank's layer has as many cations as this one. What HSE06 adds to the blank is taken from a blank with eight.", "check_against_measurements": "At this dose the method failed its check. With La, Al and Y, mean shifts from the blank were 0.37 V off, where predicting no shift gives 0.29, though the three came out in the measured order. From the stack with no layer, which wasn't the check's zero, they were 0.20 V off. The measured values were interpolated or scaled from other doses, and the other elements and quantities are unchecked at this one. No measured shift was compared for V.", "limits": "There is no silicon channel, gate metal or fixed charge, and the layer was put at the interface by hand. The potentials have no explicit long-range electrostatics. PET-MAD's energies favour large dipoles more than r²SCAN's do, so it probably exaggerates differences between layers. The slab's free faces can set its gap. The melt's height is fixed by an assumed volume for each oxide, which the added thickness mostly repeats.", "zero_of_the_shifts": "The blank only adds HfO₂ to HfO₂, which should shift nothing, yet its vacuum step lies 0.41 ± 0.05 V from that of the stack with no layer, for an unknown cause. So the zero of these shifts is unsure by about that much, and those from the blank were mostly more negative than the measured ones.", "threshold_shift_of_all_cells_V": {"mean": -0.652, "standard_error": 0.079, "cells": 111, "mean_from_the_stack_with_no_layer": -0.259}, "r2SCAN": {"vacuum_step_hafnia_less_silica_eV": -1.994, "slab_gap_eV": 1.942, "highest_filled_state_shares": {"O": 0.95, "Si": 0.04, "Hf": 0.0, "V": 0.01}, "lowest_empty_state_shares": {"O": 0.25, "Si": 0.0, "Hf": 0.03, "V": 0.72}, "threshold_shift_V": 0.882, "largest_force_left_eV_per_angstrom": 0.106, "dopants": {"V": {"effective_coordination_number": 3.94, "oxygen_bond_angstrom": 1.727, "share_of_its_oxygens_on_Si": 0.19, "share_of_its_oxygens_on_Hf": 0.56}}, "strongest_Bragg_peak_of_the_outermost": {"Hf": 1.0, "Si": 0.57}, "fewest_bonds_to_cut_to_part_the_films": 5, "Si_O_Si_bridges": 44, "oxygens_on_one_Si": 8, "O_O_bonds": 0}, "structure_from_the_learned_potentials": {"cell_angstrom": [10.5, 10.5, 32.0], "elements": "O O O Si O Si Si Si O O O O O O Si O Si Si O O O O O O Si O Si O O Si Si Si O Si O O O Si Si O O O O O O O O Si O O O Si O Si O O O O O O Si O Si O Si O Si O Si O Si O O O O O O O Hf O O O O O O Hf Hf Hf O Hf O Hf O O Hf O O O O O O O O O O Hf O O Hf O O O O Hf O Hf Hf O O O O Hf O Hf O O Hf O O O Hf Hf O O Hf Hf Hf Hf O Hf Hf O O Hf O V V O O O O O O O O O O V V O O O O O V V O O O O O O V V O V O V O V V O O O O O", "tags": "101000111111111001111000110001010101111100111011101011100000001001110000112112112122122211111222121211211222112211112222212112211111212222212221111111111111111111111111111111111111111111", "positions_angstrom": [[1.327, 10.064, 14.425], [4.009, 0.845, 5.917], [9.079, 1.838, 12.743], [4.506, 9.771, 6.032], [3.148, 3.468, 6.384], [2.521, 4.906, 6.981], [3.371, 5.04, 9.963], [9.048, 2.947, 9.406], [4.959, 9.862, 12.339], [9.327, 8.339, 10.446], [6.701, 8.563, 17.81], [7.52, 10.13, 12.598], [2.596, 6.162, 10.891], [5.685, 7.495, 11.681], [5.593, 2.958, 12.403], [4.399, 2.02, 8.277], [7.486, 9.611, 6.223], [4.003, 2.155, 9.893], [10.044, 9.26, 12.742], [3.469, 0.696, 10.401], [6.47, 1.892, 13.212], [7.993, 0.663, 6.082], [10.472, 0.589, 6.466], [8.596, 8.468, 5.809], [4.442, 9.942, 10.818], [7.329, 5.924, 10.277], [9.773, 7.464, 6.365], [3.448, 8.718, 5.321], [9.188, 4.302, 8.494], [10.483, 2.289, 12.052], [3.411, 1.947, 6.979], [9.409, 7.93, 12.047], [0.634, 7.739, 5.475], [10.032, 5.09, 12.831], [2.069, 1.305, 7.638], [10.236, 2.564, 10.46], [1.252, 7.926, 9.812], [7.807, 1.032, 13.327], [2.381, 7.806, 10.913], [7.652, 3.209, 10.173], [2.666, 6.396, 6.273], [0.243, 10.16, 8.862], [1.993, 8.788, 12.189], [3.012, 3.447, 10.192], [9.355, 5.205, 14.315], [9.349, 5.873, 6.292], [5.785, 9.942, 9.884], [1.003, 9.922, 12.824], [0.976, 0.977, 12.257], [8.902, 1.745, 8.36], [5.22, 2.405, 10.938], [9.834, 4.478, 7.006], [4.905, 5.312, 10.343], [7.552, 4.551, 11.077], [0.485, 3.721, 12.764], [1.863, 9.152, 7.161], [10.144, 7.732, 7.942], [6.03, 9.548, 5.45], [9.42, 3.087, 6.2], [0.948, 4.583, 7.155], [9.185, 1.55, 6.76], [3.348, 5.159, 8.338], [5.869, 6.61, 10.345], [7.209, 9.273, 7.786], [2.166, 7.961, 6.046], [6.49, 4.307, 12.256], [10.418, 8.594, 9.27], [10.421, 6.633, 12.39], [1.078, 0.036, 7.522], [4.611, 9.432, 7.63], [5.838, 8.989, 8.584], [5.655, 7.423, 8.972], [0.573, 0.776, 23.028], [0.924, 7.894, 22.775], [1.682, 4.262, 26.627], [8.839, 6.873, 19.484], [0.49, 2.683, 21.087], [4.121, 0.752, 26.677], [9.533, 1.116, 21.069], [7.936, 1.35, 19.742], [1.717, 2.515, 24.67], [4.767, 4.122, 18.976], [1.681, 0.761, 26.623], [6.934, 7.756, 26.628], [3.939, 7.44, 19.715], [5.558, 4.256, 25.154], [0.31, 4.258, 25.151], [8.227, 6.005, 26.251], [3.748, 9.219, 21.822], [6.832, 2.37, 22.524], [6.09, 9.392, 20.834], [10.086, 7.895, 20.844], [6.154, 4.251, 23.019], [4.124, 4.254, 26.678], [5.558, 0.754, 25.155], [9.371, 0.757, 26.679], [3.011, 1.068, 22.08], [1.719, 9.506, 24.669], [8.693, 2.84, 21.791], [9.374, 4.256, 26.677], [5.973, 6.537, 20.951], [8.49, 7.683, 22.381], [9.69, 2.509, 24.861], [5.585, 0.547, 18.912], [2.6, 5.369, 17.913], [8.225, 9.504, 26.253], [9.695, 9.51, 24.864], [4.442, 2.504, 24.864], [7.32, 9.377, 22.509], [1.252, 7.242, 19.628], [6.968, 6.007, 24.668], [9.693, 6.007, 24.858], [10.482, 1.551, 16.097], [3.869, 0.75, 17.607], [5.898, 7.851, 23.06], [6.351, 2.641, 18.882], [8.224, 2.506, 26.254], [4.443, 9.503, 24.861], [6.97, 9.501, 24.67], [6.933, 4.258, 26.624], [1.683, 7.755, 26.621], [7.337, 9.913, 19.138], [1.719, 6.003, 24.665], [1.932, 9.724, 22.586], [9.926, 4.336, 19.52], [4.444, 6.004, 24.861], [0.307, 0.76, 25.154], [5.706, 0.662, 22.946], [2.949, 4.137, 22.871], [0.14, 5.93, 21.414], [4.582, 0.419, 20.92], [1.83, 2.573, 22.594], [9.375, 7.754, 26.674], [8.395, 5.099, 21.548], [0.31, 7.756, 25.149], [5.562, 7.754, 25.154], [2.974, 6.004, 26.25], [2.973, 2.506, 26.253], [4.123, 7.754, 26.678], [7.031, 6.099, 22.567], [2.975, 9.503, 26.252], [6.967, 2.505, 24.671], [6.93, 0.755, 26.624], [1.878, 5.772, 22.543], [6.043, 8.587, 14.405], [5.758, 8.409, 16.339], [8.085, 5.615, 15.489], [7.957, 7.66, 12.66], [8.708, 9.536, 20.662], [3.095, 0.12, 19.44], [8.247, 0.647, 22.63], [8.854, 5.267, 17.058], [4.377, 6.06, 13.994], [0.162, 1.031, 19.157], [8.519, 10.431, 17.44], [5.647, 2.259, 20.855], [7.853, 2.45, 17.227], [1.076, 10.176, 19.05], [4.66, 7.617, 21.303], [0.373, 4.213, 23.044], [0.813, 9.727, 20.904], [3.637, 6.778, 22.305], [4.698, 9.778, 16.522], [2.686, 2.566, 18.096], [2.591, 6.286, 19.358], [8.722, 1.251, 16.473], [3.871, 4.32, 15.971], [8.049, 0.809, 14.93], [7.695, 7.162, 15.618], [5.062, 2.388, 17.306], [10.478, 9.026, 18.687], [8.99, 4.68, 11.714], [1.44, 0.61, 15.807], [4.839, 4.691, 14.611], [1.868, 10.269, 17.273], [8.704, 5.314, 18.796], [7.285, 4.485, 19.115], [3.685, 3.845, 17.726], [3.678, 8.576, 10.363], [6.396, 8.743, 12.797], [9.876, 4.281, 21.369], [4.871, 7.123, 16.548], [6.61, 4.758, 15.184], [4.415, 3.418, 13.41], [2.81, 1.469, 15.665], [2.489, 5.18, 20.58]]}, "structure_after_r2SCAN": {"cell_angstrom": [10.5, 10.5, 32.0], "elements": "O O O Si O Si Si Si O O O O O O Si O Si Si O O O O O O Si O Si O O Si Si Si O Si O O O Si Si O O O O O O O O Si O O O Si O Si O O O O O O Si O Si O Si O Si O Si O Si O O O O O O O Hf O O O O O O Hf Hf Hf O Hf O Hf O O Hf O O O O O O O O O O Hf O O Hf O O O O Hf O Hf Hf O O O O Hf O Hf O O Hf O O O Hf Hf O O Hf Hf Hf Hf O Hf Hf O O Hf O V V O O O O O O O O O O V V O O O O O V V O O O O O O V V O V O V O V V O O O O O", "tags": "101000111111111001111000110001010101111100111011101011100000001001110000112112112122122211111222121211211222112211112222212112211111212222212221111111111111111111111111111111111111111111", "positions_angstrom": [[1.626, 10.038, 14.354], [4.009, 0.845, 5.917], [9.181, 1.832, 12.645], [4.506, 9.771, 6.032], [3.148, 3.468, 6.384], [2.521, 4.906, 6.981], [3.411, 5.019, 9.955], [9.111, 2.939, 9.396], [5.084, 9.817, 12.363], [9.547, 8.324, 10.524], [7.066, 8.337, 17.76], [7.644, 10.086, 12.573], [2.631, 6.146, 10.873], [5.807, 7.447, 11.676], [5.738, 2.928, 12.345], [4.399, 2.02, 8.277], [7.486, 9.611, 6.223], [4.066, 2.145, 9.899], [10.148, 9.24, 12.89], [3.562, 0.694, 10.464], [6.61, 1.864, 13.166], [7.993, 0.663, 6.082], [10.472, 0.589, 6.466], [8.596, 8.468, 5.809], [4.536, 9.931, 10.855], [7.377, 5.894, 10.212], [9.773, 7.464, 6.365], [3.448, 8.718, 5.321], [9.188, 4.302, 8.494], [10.596, 2.266, 11.976], [3.411, 1.947, 6.979], [9.57, 7.917, 12.117], [0.634, 7.739, 5.475], [10.187, 5.069, 12.79], [2.069, 1.305, 7.638], [10.351, 2.562, 10.39], [1.42, 7.931, 9.647], [7.95, 1.0, 13.272], [2.454, 7.789, 10.837], [7.762, 3.188, 10.237], [2.666, 6.396, 6.273], [0.243, 10.16, 8.862], [2.004, 8.755, 12.092], [3.072, 3.429, 10.212], [9.51, 5.093, 14.28], [9.349, 5.873, 6.292], [5.846, 9.945, 9.883], [1.108, 9.907, 12.802], [1.062, 0.944, 12.21], [8.902, 1.745, 8.36], [5.333, 2.415, 10.88], [9.834, 4.478, 7.006], [4.944, 5.297, 10.337], [7.671, 4.572, 11.069], [0.61, 3.691, 12.683], [1.863, 9.152, 7.161], [10.144, 7.732, 7.942], [6.03, 9.548, 5.45], [9.42, 3.087, 6.2], [0.948, 4.583, 7.155], [9.185, 1.55, 6.76], [3.348, 5.159, 8.338], [5.923, 6.58, 10.315], [7.209, 9.273, 7.786], [2.166, 7.961, 6.046], [6.615, 4.304, 12.256], [10.518, 8.577, 9.254], [10.592, 6.628, 12.456], [1.078, 0.036, 7.522], [4.611, 9.432, 7.63], [5.838, 8.989, 8.584], [5.655, 7.423, 8.972], [0.988, 0.513, 22.978], [1.317, 7.636, 22.738], [2.104, 3.998, 26.574], [9.203, 6.639, 19.478], [0.872, 2.436, 21.032], [4.543, 0.488, 26.624], [9.906, 0.858, 20.978], [8.32, 1.086, 19.664], [2.139, 2.251, 24.618], [5.14, 3.903, 18.947], [2.103, 0.497, 26.571], [7.356, 7.492, 26.575], [4.313, 7.208, 19.69], [5.981, 3.992, 25.101], [0.732, 3.994, 25.099], [8.649, 5.741, 26.199], [4.149, 8.963, 21.779], [7.233, 2.115, 22.464], [6.484, 9.143, 20.77], [10.464, 7.628, 20.837], [6.559, 3.99, 22.969], [4.546, 3.99, 26.625], [5.98, 0.49, 25.102], [9.794, 0.493, 26.627], [3.4, 0.811, 21.998], [2.141, 9.242, 24.617], [9.059, 2.588, 21.654], [9.796, 3.992, 26.625], [6.387, 6.303, 20.884], [8.879, 7.44, 22.358], [10.112, 2.245, 24.809], [5.967, 0.306, 18.852], [2.953, 5.142, 17.874], [8.647, 9.24, 26.2], [10.117, 9.246, 24.811], [4.864, 2.24, 24.812], [7.71, 9.139, 22.453], [1.608, 7.016, 19.586], [7.391, 5.743, 24.616], [10.115, 5.743, 24.806], [10.798, 1.436, 16.068], [4.233, 0.503, 17.558], [6.291, 7.604, 23.004], [6.71, 2.414, 18.835], [8.646, 2.242, 26.202], [4.866, 9.239, 24.809], [7.392, 9.237, 24.618], [7.355, 3.994, 26.572], [2.105, 7.491, 26.568], [7.729, 9.671, 19.067], [2.142, 5.739, 24.613], [2.327, 9.462, 22.517], [10.301, 4.126, 19.455], [4.866, 5.74, 24.809], [0.73, 0.496, 25.102], [6.117, 0.392, 22.894], [3.352, 3.866, 22.805], [0.555, 5.665, 21.365], [4.974, 0.154, 20.852], [2.226, 2.305, 22.54], [9.797, 7.49, 26.621], [8.83, 4.856, 21.572], [0.732, 7.492, 25.097], [5.984, 7.49, 25.102], [3.396, 5.74, 26.197], [3.396, 2.242, 26.2], [4.546, 7.49, 26.625], [7.425, 5.84, 22.511], [3.397, 9.239, 26.199], [7.389, 2.241, 24.619], [7.352, 0.491, 26.572], [2.3, 5.505, 22.488], [6.203, 8.469, 14.378], [6.102, 8.156, 16.304], [8.281, 5.495, 15.471], [8.094, 7.611, 12.647], [9.099, 9.283, 20.61], [3.48, -0.166, 19.374], [8.648, 0.405, 22.572], [9.049, 5.12, 17.033], [4.527, 5.967, 14.079], [0.548, 0.777, 19.108], [8.844, 10.262, 17.325], [6.043, 1.988, 20.806], [8.203, 2.306, 17.217], [1.448, 9.91, 18.974], [5.065, 7.36, 21.257], [0.777, 3.945, 22.988], [1.206, 9.442, 20.836], [4.058, 6.51, 22.271], [5.021, 9.523, 16.513], [3.049, 2.331, 18.128], [2.956, 6.062, 19.306], [9.038, 1.118, 16.403], [4.176, 4.085, 15.968], [8.292, 0.792, 14.863], [7.884, 7.054, 15.578], [5.408, 2.16, 17.269], [10.837, 8.801, 18.559], [9.121, 4.776, 11.657], [1.774, 0.514, 15.771], [5.05, 4.57, 14.581], [2.209, 10.106, 17.196], [9.032, 5.091, 18.783], [7.652, 4.236, 19.185], [4.039, 3.598, 17.714], [3.785, 8.563, 10.396], [6.535, 8.684, 12.774], [10.3, 4.017, 21.302], [5.232, 6.868, 16.566], [6.825, 4.632, 15.154], [4.547, 3.374, 13.345], [3.152, 1.358, 15.642], [2.872, 4.941, 20.518]]}, "notes_on_the_results": {"note": "This is one small cell. Its step scatters from cell to cell by 0.6 to 1.2 V, depending on the layer, so only the mean of many is a prediction. A state's shares are as the DFT code divides it among the atoms, and another division would give other shares. In 27 of the 111 cells in the mean, cutting 3 bonds or fewer would part the two films. The other 84 have a mean shift of −0.61 ± 0.08 V."}, "run_times": ["melt and quench of 2 cells with the learned potential PET-MAD, 64 runs (186 atoms): 2,496 to 8,073 s each on 4 vCPUs (AMD EPYC, Intel Xeon).", "r²SCAN relaxation, 127 runs (186 atoms): 136 to 1,476 s each on 16 vCPUs (AMD EPYC, Intel Xeon).", "HSE06 single point, 4 runs (186 atoms): 783 to 1,793 s each on 16 vCPUs (AMD EPYC, Intel Xeon)."]}